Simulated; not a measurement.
{"subject": "A step of wet etching: the Si–O bond of Si(CH₃)₃–OSiH₃, attacked in water by H₂F₃⁻, with 3 further water molecules", "context": "The cluster is a free molecule that stands for one site of a low-k organosilicate, with no lattice to hold it. The etchant is met in concentrated HF. Clusters and etchants are crossed systematically, so this needn't be a workable etch, and one step's rate isn't a film's etch rate.", "cluster_smiles": "C[Si:1](C)(C)[O:2][SiH3]", "etchant_smiles": "[F-:3].F.F", "numbered_atoms": "1 is the centre, 2 leaves it, and 3 or an atom like it attacks. Protons on N, O, S and halogens are free to move, so the names are of the starting forms.", "total_charge": -1, "method": {"search": "A learned potential (OrbMol-v2), with a correction for the solvent that we fitted to DFT, searched at random for the complexes, intermediates and saddles, with protons passing directly or by way of the other molecules. It kept only paths on which the named etchant breaks the named bond, though a water may bind the centre too, and which leave the cluster's other bonds whole. So an attack by another of the molecules, on another bond or on a capping group may be faster. Most of that search ran on a quicker network that we taught to copy the potential, which then refined the lowest. All structures are closed shells, so no path by way of radicals, or of the solid's own electrons and holes, was searched.", "structures_and_vibrations": "B3LYP-D4 in PySCF, in a C-PCM continuum of water with SMD's radii (but at least 2 Å for metals), then converged the lowest candidates, followed each saddle downhill to both its ends by relaxations in short steps, and gave the vibrations, by differences of its forces. Its basis is def2-SVP on H to F, and def2-TZVP on heavier atoms without the main groups' f functions, with diffuse functions on N, chalcogens and halogens. Every structure, vibration and energy here is from DFT or beyond. ", "energies": "Final energies are single points by PySCF, in the def2-TZVPD basis with density fitting, in SMD's continuum of water at 25 °C, with SMD18's radii for Br and I and at least 2 Å for each metal. Elements past Kr have def2's scalar-relativistic core potentials, and there is no other relativity, no spin–orbit coupling and no counterpoise correction. The second continuum is C-PCM, with 1.2 times the van der Waals radii (1.32 Å for H, and at least 2.4 Å for metals) and no surface tensions. The values in a vacuum are on the same structures. There most ions with two or more negative charges don't bind their last electrons, which only the basis holds in. CCSD(T) is a composite estimate of its basis limit in a vacuum, with ωB97M-V's solvation energy added: Hartree–Fock in quadruple zeta, MP2's correlation extrapolated from triple and quadruple zeta (both by PySCF), and Psi4's DLPNO-CCSD(T) less its local MP2 in triple zeta, with its normal cut-offs, but for a tight one on pairs and looser ones on triples. The bases are jun-cc-pV(n+d)Z for H, B to F and Al to Cl, cc-pwCVnZ for the d block, and aug-cc-pwCVnZ less its highest diffuse shell for the heavier p block, with core potentials from Cu on. The d block's outer cores and the heavier p block's d shells are correlated, and other cores are frozen. On 14 small reactions of ours, the local approximation was 0.014 eV (0.6% of their mean size) from canonical CCSD(T) on average, and at most 0.04 eV (3%), and bound every complex a little too weakly.", "charges_and_bond_orders": "Charges, Wiberg's bond orders (both in intrinsic atomic orbitals) and frontier levels are ωB97M-V's in SMD. Atoms are numbered by their lines in that point's own structure, and angles are in degrees.", "free_energies": "A free energy adds to each method's energy the zero-point and thermal terms of a rigid rotor and harmonic oscillator, with Grimme's free-rotor entropy for soft modes, at 1 mol/L. Each state is the lowest arrangement that was found for it, with no symmetry number or entropy of conformers, so values are for one bond. Changes of conformer and of hydrogen bonds, the moves of protons away from an intermediate's centre or within the reactants' and products' complexes, and a metal's uptake of water are all taken to be fast.", "barriers_and_rates": "The barrier is the largest rise in free energy along the path, from the separate reactants, their complex, or any intermediate that is reached before that rise's top. B3LYP-D4, with estimated thermal terms, judges which minima off the path are so reached. But where such a minimum seemed deep enough to raise the barrier, and its way in lay within about 30 kJ/mol of that top, ωB97M-V at 25 °C settles it for all methods. Every method's barrier is along the path that is lowest by ωB97M-V, which needn't be its own lowest. Rates are Eyring's, with no tunnelling or recrossing. The continuum is that of pure water at 25 °C at every temperature, which is a rough stand-in for a hot or concentrated bath, and its own entropy is counted in the energy. Bringing molecules together costs a gas's entropy here, so a barrier from the separate reactants probably grows too fast with temperature, by roughly 15 kJ/mol in 100 K, and these rates give no reliable activation energy."}, "known_errors": "These calculations missed their check against measurements, in every method. On 31 measured rates of molecules in water, ωB97M-V's barriers are 13 kJ/mol (17%) off on average, which is over a hundredfold in rate. It orders 49 of 53 clearly different pairs of molecules' rates rightly, but its differences are about as far off as the measured ones are large. Against 19 etch rates of Si, Ge and their compounds, each taken as one site's barrier, it's 27 kJ/mol (30%) off, and orders only 16 of 21 clear pairs rightly, so it doesn't predict selectivities. Its 22 activation energies are 30 kJ/mol (51%) too low on average. No molecule tested an oxidation, fluoride's attack on Si, or any bond of Si or Ge but Si–O, and nothing tested HfO₂, ZrO₂, a low-k film or any III–V compound but AlN. For Si–O bonds, ωB97M-V's barriers are 13 kJ/mol (19%) too high on average for four methylsiloxanes with H₃O⁺ and OH⁻, but 30 (30%) too low against six etch rates of silica. In our own tests, three new searches in place of the one, with an earlier and less thorough way of following them up, moved 102 barriers by 4 kJ/mol (6%) on average, 13 of them by over 10, and by at most 26. Converging and vibrating the structures again in a triple-zeta basis on every atom moved 21 smaller cases' barriers by 1.2 kJ/mol (1.4%) on average, and by at most 4. The forces leave out the grid's response. Adding it, on a finer grid, moved 34 structures' free energies by 0.3 kJ/mol on average (0.4% of a typical barrier), and by at most 3.", "separate_reactants": {"about": "The zero of every level is the cluster alone at 1 mol/L, and the etchant together with its waters at 1 mol/L, each in the continuum.", "cluster": {"centre": "Si2", "centre's_charge": 1.59, "centre's_neighbours": [{"atoms": "Si2–O5", "group": "O(Si), which leaves", "length_ang": 1.673, "bond_order": 0.7, "charge": -1.01, "hydrogen_bonds_accepted": 0}, {"atoms": "Si2–C1", "group": "CH₃", "length_ang": 1.865, "bond_order": 0.82, "charge": -0.92, "angle_from_the_leaving_atom": 108}, {"atoms": "Si2–C3", "group": "CH₃", "length_ang": 1.862, "bond_order": 0.84, "charge": -0.91, "angle_from_the_leaving_atom": 107}, {"atoms": "Si2–C4", "group": "CH₃", "length_ang": 1.865, "bond_order": 0.82, "charge": -0.92, "angle_from_the_leaving_atom": 108}], "highest_filled_eV": -10.222, "lowest_empty_eV": 1.002}, "etchant_with_its_waters": {"molecules": "HF₂⁻ + HF + 3 H₂O", "highest_filled_eV": -11.493}}, "mechanism": "direct: no adduct of the new group was found to lie on the path", "lowest_path_found": [{"point": "the reactants' complex", "molecules": "Si₂C₃H₁₂O + HF₂⁻ + HF + 3 H₂O", "free_energy_at_25_C_kJ_per_mol": {"ωB97M-V": 29.6, "PBE0-D3(BJ)": 30.0, "r²SCAN-D4": 26.6, "LC-ωPBE-D3(BJ)": 31.4, "ωB97M-V in C-PCM": 41.9}, "energy_without_thermal_terms_by_ωB97M-V_kJ_per_mol": -28.6, "centre": "Si2", "centre's_charge": 1.56, "centre's_neighbours": [{"atoms": "Si2–O5", "group": "O(Si), which leaves", "length_ang": 1.702, "bond_order": 0.66, "charge": -0.98, "hydrogen_bonds_accepted": 2}, {"atoms": "Si2–C1", "group": "CH₃", "length_ang": 1.862, "bond_order": 0.84, "charge": -0.91, "angle_from_the_leaving_atom": 108}, {"atoms": "Si2–C3", "group": "CH₃", "length_ang": 1.857, "bond_order": 0.85, "charge": -0.9, "angle_from_the_leaving_atom": 106}, {"atoms": "Si2–C4", "group": "CH₃", "length_ang": 1.861, "bond_order": 0.84, "charge": -0.91, "angle_from_the_leaving_atom": 107}]}, {"point": "saddle 1", "what": "Between the two ends of its descents, Si2–F8 forms, Si2–O5 breaks, H26 moves from F9 to O5 and H29 moves from F8 to F7.", "unstable_mode_per_cm": "168i", "that_mode_mostly_changes": ["Si2–F8", "O5–H26", "F9–H26", "Si2–O5"], "free_energy_at_25_C_kJ_per_mol": {"ωB97M-V": 76.0, "PBE0-D3(BJ)": 89.5, "r²SCAN-D4": 80.4, "LC-ωPBE-D3(BJ)": 85.5, "ωB97M-V in C-PCM": 93.4}, "energy_without_thermal_terms_by_ωB97M-V_kJ_per_mol": 21.6, "centre": "Si2", "centre's_charge": 1.53, "centre's_neighbours": [{"atoms": "Si2–O5", "group": "O(Si), which leaves", "length_ang": 1.882, "bond_order": 0.44, "charge": -0.93, "hydrogen_bonds_accepted": 1}, {"atoms": "Si2–C1", "group": "CH₃", "length_ang": 1.876, "bond_order": 0.84, "charge": -0.88, "angle_from_the_leaving_atom": 92}, {"atoms": "Si2–C3", "group": "CH₃", "length_ang": 1.874, "bond_order": 0.85, "charge": -0.88, "angle_from_the_leaving_atom": 94}, {"atoms": "Si2–C4", "group": "CH₃", "length_ang": 1.873, "bond_order": 0.85, "charge": -0.89, "angle_from_the_leaving_atom": 94}, {"atoms": "Si2–F8", "group": "F", "length_ang": 2.078, "bond_order": 0.25, "charge": -0.61, "hydrogen_bonds_accepted": 1, "angle_from_the_leaving_atom": 178}], "other_changing_bonds": [{"atoms": "O5–H26", "length_ang": 1.248, "bond_order": 0.37}, {"atoms": "F7–H29", "length_ang": 1.04, "bond_order": 0.52}, {"atoms": "F8–H29", "length_ang": 1.278, "bond_order": 0.29}, {"atoms": "F9–H26", "length_ang": 1.105, "bond_order": 0.44}]}, {"point": "the products' complex", "molecules": "SiC₃H₉F + SiH₄O + HF₂⁻ + 3 H₂O", "free_energy_at_25_C_kJ_per_mol": {"ωB97M-V": 20.4, "PBE0-D3(BJ)": 26.9, "r²SCAN-D4": 19.4, "LC-ωPBE-D3(BJ)": 29.9, "ωB97M-V in C-PCM": 35.6}, "energy_without_thermal_terms_by_ωB97M-V_kJ_per_mol": -39.2, "centre": "Si2", "centre's_charge": 1.65, "centre's_neighbours": [{"atoms": "Si2–O5", "group": "OH(Si), which leaves", "length_ang": 4.447, "bond_order": 0, "charge": -0.9, "hydrogen_bonds_accepted": 2}, {"atoms": "Si2–C1", "group": "CH₃", "length_ang": 1.855, "bond_order": 0.84, "charge": -0.91}, {"atoms": "Si2–C3", "group": "CH₃", "length_ang": 1.856, "bond_order": 0.85, "charge": -0.92}, {"atoms": "Si2–C4", "group": "CH₃", "length_ang": 1.855, "bond_order": 0.84, "charge": -0.92}, {"atoms": "Si2–F7", "group": "F", "length_ang": 1.664, "bond_order": 0.58, "charge": -0.58, "hydrogen_bonds_accepted": 1}]}], "barrier": {"at_25_C_kJ_per_mol": {"ωB97M-V": 76.0, "PBE0-D3(BJ)": 89.5, "r²SCAN-D4": 80.4, "LC-ωPBE-D3(BJ)": 85.5, "ωB97M-V in C-PCM": 93.4}, "range_over_the_methods_kJ_per_mol": 17.4, "that_range_as_percent_of_ωB97M-V's_barrier": 23, "by_ωB97M-V_it_runs": "from the separate reactants to saddle 1", "its_parts_by_ωB97M-V_kJ_per_mol": {"energy_in_a_vacuum": 4.3, "the_continuum": 17.4, "zero_point_energy": 2.4, "thermal_enthalpy": 3.9, "minus_T_times_entropy": 48.0}, "the_same_rise_by_the_structures'_B3LYP-D4_kJ_per_mol": 100.0}, "rates": [{"celsius": 25, "barrier_by_ωB97M-V_kJ_per_mol": 76.0, "log10_of_the_rate_per_second_with_1_mol_per_L_of_etchant": {"ωB97M-V": -0.5, "PBE0-D3(BJ)": -2.9, "r²SCAN-D4": -1.3, "LC-ωPBE-D3(BJ)": -2.2, "ωB97M-V in C-PCM": -3.6}, "log10_of_the_dilute_rate_constant_from_the_separate_reactants_by_ωB97M-V_L_per_mol_s": -0.5}, {"celsius": 80, "barrier_by_ωB97M-V_kJ_per_mol": 85.2, "log10_of_the_rate_per_second_with_1_mol_per_L_of_etchant": {"ωB97M-V": 0.3, "PBE0-D3(BJ)": -1.7, "r²SCAN-D4": -0.4, "LC-ωPBE-D3(BJ)": -1.1, "ωB97M-V in C-PCM": -2.3}}], "another_path": {"mechanism": "associative: the centre takes a new group, and the bond breaks afterwards", "points": ["the reactants' complex", {"point": "saddle 2", "what": "Between the two ends of its descents, Si2–F9 forms.", "unstable_mode_per_cm": "107i", "that_mode_mostly_changes": ["Si2–F9"], "free_energy_at_25_C_kJ_per_mol": {"ωB97M-V": 76.6, "PBE0-D3(BJ)": 88.6, "r²SCAN-D4": 79.2, "LC-ωPBE-D3(BJ)": 85.7, "ωB97M-V in C-PCM": 93.8}, "energy_without_thermal_terms_by_ωB97M-V_kJ_per_mol": 20.1, "note": "By ωB97M-V, with the thermal terms, it lies under a neighbouring minimum, and so is no barrier from that side.", "centre": "Si2", "centre's_charge": 1.53, "centre's_neighbours": [{"atoms": "Si2–O5", "group": "O(Si), which leaves", "length_ang": 1.827, "bond_order": 0.49, "charge": -0.96, "hydrogen_bonds_accepted": 1}, {"atoms": "Si2–C1", "group": "CH₃", "length_ang": 1.874, "bond_order": 0.85, "charge": -0.88, "angle_from_the_leaving_atom": 96}, {"atoms": "Si2–C3", "group": "CH₃", "length_ang": 1.875, "bond_order": 0.85, "charge": -0.89, "angle_from_the_leaving_atom": 96}, {"atoms": "Si2–C4", "group": "CH₃", "length_ang": 1.876, "bond_order": 0.84, "charge": -0.88, "angle_from_the_leaving_atom": 93}, {"atoms": "Si2–F9", "group": "F", "length_ang": 2.188, "bond_order": 0.21, "charge": -0.64, "hydrogen_bonds_accepted": 2, "angle_from_the_leaving_atom": 178}]}, {"point": "intermediate 1", "what": "an adduct", "molecules": "Si₂C₃H₁₂OF⁻ + 2 HF + 3 H₂O", "free_energy_at_25_C_kJ_per_mol": {"ωB97M-V": 77.4, "PBE0-D3(BJ)": 88.8, "r²SCAN-D4": 81.1, "LC-ωPBE-D3(BJ)": 87.5, "ωB97M-V in C-PCM": 83.9}, "energy_without_thermal_terms_by_ωB97M-V_kJ_per_mol": 17.0, "centre": "Si2", "centre's_charge": 1.54, "centre's_neighbours": [{"atoms": "Si2–O5", "group": "O(Si), which leaves", "length_ang": 1.889, "bond_order": 0.44, "charge": -0.97, "hydrogen_bonds_accepted": 1}, {"atoms": "Si2–C1", "group": "CH₃", "length_ang": 1.883, "bond_order": 0.83, "charge": -0.88, "angle_from_the_leaving_atom": 90}, {"atoms": "Si2–C3", "group": "CH₃", "length_ang": 1.882, "bond_order": 0.83, "charge": -0.89, "angle_from_the_leaving_atom": 93}, {"atoms": "Si2–C4", "group": "CH₃", "length_ang": 1.882, "bond_order": 0.84, "charge": -0.88, "angle_from_the_leaving_atom": 93}, {"atoms": "Si2–F7", "group": "F", "length_ang": 1.968, "bond_order": 0.31, "charge": -0.62, "hydrogen_bonds_accepted": 2, "angle_from_the_leaving_atom": 178}]}, {"point": "saddle 3", "what": "Between the two ends of its descents, Si2–O5 breaks and H30 moves from F7 to O5.", "unstable_mode_per_cm": "132i", "that_mode_mostly_changes": ["F7–H30", "O5–H30", "Si2–O5"], "free_energy_at_25_C_kJ_per_mol": {"ωB97M-V": 68.3, "PBE0-D3(BJ)": 81.1, "r²SCAN-D4": 71.6, "LC-ωPBE-D3(BJ)": 77.7, "ωB97M-V in C-PCM": 86.5}, "energy_without_thermal_terms_by_ωB97M-V_kJ_per_mol": 16.1, "note": "By ωB97M-V, with the thermal terms, it lies under a neighbouring minimum, and so is no barrier from that side.", "centre": "Si2", "centre's_charge": 1.54, "centre's_neighbours": [{"atoms": "Si2–O5", "group": "OH(Si), which leaves", "length_ang": 2.053, "bond_order": 0.32, "charge": -0.92, "hydrogen_bonds_accepted": 0}, {"atoms": "Si2–C1", "group": "CH₃", "length_ang": 1.879, "bond_order": 0.84, "charge": -0.88, "angle_from_the_leaving_atom": 87}, {"atoms": "Si2–C3", "group": "CH₃", "length_ang": 1.877, "bond_order": 0.84, "charge": -0.89, "angle_from_the_leaving_atom": 89}, {"atoms": "Si2–C4", "group": "CH₃", "length_ang": 1.877, "bond_order": 0.84, "charge": -0.88, "angle_from_the_leaving_atom": 90}, {"atoms": "Si2–F9", "group": "F", "length_ang": 1.847, "bond_order": 0.38, "charge": -0.6, "hydrogen_bonds_accepted": 2, "angle_from_the_leaving_atom": 178}], "other_changing_bonds": [{"atoms": "O5–H30", "length_ang": 1.176, "bond_order": 0.45}, {"atoms": "F7–H30", "length_ang": 1.171, "bond_order": 0.38}], "other_imaginary_modes_counted_as_real_per_cm": ["17i"]}, "the products' complex"], "barrier_at_25_C_kJ_per_mol": {"ωB97M-V": 77.4, "PBE0-D3(BJ)": 88.8, "r²SCAN-D4": 81.1, "LC-ωPBE-D3(BJ)": 87.5, "ωB97M-V in C-PCM": 93.8}}, "net_reaction": {"about": "That bond's reaction with the neutral reagent, between separate molecules in the continuum with no explicit water, each at 1 mol/L but for water, which is pure. Against eight measured equilibria, ωB97M-V's net reactions are 28 kJ/mol (109%) too favourable for the four in which HF replaces a borate's OH, and 6 (47%) off on average for the rest. Against the NBS tables (Wagman et al., J. Phys. Chem. Ref. Data 11, Suppl. 2, 1982), ωB97M-V in SMD hydrates a lone HF 14 kJ/mol (43%) too weakly, and a water 4 kJ/mol (16%) too strongly, which by itself makes the side with HF too high.", "smiles": "C[Si](C)(C)O[SiH3] + F >> C[Si](C)(C)F + O[SiH3]", "free_energy_at_25_C_kJ_per_mol": {"ωB97M-V": -36.6, "PBE0-D3(BJ)": -34.0, "r²SCAN-D4": -38.8, "LC-ωPBE-D3(BJ)": -33.3, "CCSD(T)": -33.9, "ωB97M-V in C-PCM": -33.4}, "energy_without_thermal_terms_by_ωB97M-V_kJ_per_mol": -31.1}, "starts_in_the_search": 9348, "series": ["Si–OSiH₃, with OH or CH₃ on the centre, in which what changes is the number of CH₃ groups on the centre", "Si–OSiH₃, with F or CH₃ on the centre, in which what changes is the number of CH₃ groups on the centre", "Si–OSiH₃, with OSiH₃ or CH₃ on the centre, in which what changes is the number of CH₃ groups on the centre", "Si(CH₃)₂R–OSiH₃, in which what changes is the group R on the centre", "Si(CH₃)₃–OSiH₃ with each etchant"], "structures_ang": {"the separate cluster": ["C 0.764 1.252 1.228", "Si 0.421 -0.185 0.090", "C 1.201 -1.754 0.718", "C 0.972 0.202 -1.650", "O -1.230 -0.450 0.065", "Si -2.669 0.259 -0.264", "H 1.847 1.455 1.278", "H 0.409 1.042 2.251", "H 0.264 2.168 0.873", "H 2.298 -1.651 0.758", "H 0.963 -2.605 0.058", "H 0.844 -1.995 1.733", "H 0.472 1.108 -2.032", "H 0.740 -0.631 -2.334", "H 2.061 0.376 -1.682", "H -2.909 1.408 0.646", "H -3.740 -0.747 -0.069", "H -2.708 0.747 -1.667"], "the reactants' complex": ["C 1.259 -0.782 -2.989", "Si 0.839 0.382 -1.598", "C -0.833 1.160 -1.822", "C 2.170 1.655 -1.339", "O 0.742 -0.539 -0.170", "Si 1.737 -1.708 0.476", "F -3.512 0.655 0.731", "F -1.705 -2.529 2.510", "F -2.314 2.425 1.540", "O 0.091 1.302 2.027", "O -1.921 -1.366 0.424", "O -0.485 -0.517 4.063", "H 2.234 -1.271 -2.828", "H 1.314 -0.229 -3.942", "H 0.492 -1.567 -3.094", "H -1.104 1.778 -0.952", "H -1.615 0.397 -1.963", "H -0.824 1.809 -2.713", "H 3.143 1.178 -1.140", "H 1.926 2.311 -0.487", "H 2.277 2.286 -2.237", "H 1.663 -1.602 1.949", "H 1.271 -3.045 0.041", "H 3.128 -1.491 0.015", "H -2.910 1.574 1.145", "H 0.266 0.722 1.264", "H -0.767 1.741 1.824", "H -2.529 -0.580 0.530", "H -1.802 -2.027 1.610", "H -1.044 -1.001 0.182", "H -0.276 0.136 3.355", "H -0.910 -1.255 3.587"], "saddle 1": ["C 0.082 0.490 -1.420", "Si 0.626 -0.955 -0.355", "C 1.377 -0.676 1.340", "C 0.749 -2.660 -1.121", "O -1.114 -1.223 0.312", "Si -2.366 -2.171 -0.228", "F 3.467 1.514 -0.870", "F 2.553 -0.609 -1.049", "F -1.784 0.532 1.727", "O -0.306 2.838 1.653", "O -3.213 1.751 -0.349", "O 2.449 3.060 1.213", "H -0.137 1.358 -0.777", "H -0.851 0.234 -1.949", "H 0.832 0.794 -2.162", "H 0.659 -0.842 2.155", "H 2.227 -1.361 1.484", "H 1.768 0.350 1.426", "H 0.562 -3.435 -0.360", "H 1.738 -2.843 -1.562", "H -0.002 -2.791 -1.919", "H -3.587 -1.731 0.486", "H -2.105 -3.599 0.068", "H -2.557 -2.006 -1.690", "H -0.780 1.980 1.681", "H -1.455 -0.304 1.085", "H -0.772 3.349 0.974", "H -2.770 1.362 0.431", "H 3.053 0.564 -0.951", "H -2.563 1.641 -1.059", "H 1.485 2.900 1.312", "H 2.737 2.487 0.475"], "the products' complex": ["C 0.343 -0.442 2.303", "Si 1.898 0.095 1.446", "C 3.289 0.431 2.627", "C 2.381 -1.032 0.053", "O -2.117 0.598 -0.398", "Si -2.853 1.317 0.899", "F 1.552 1.559 0.734", "F 0.655 -0.023 -3.443", "F -0.946 -1.657 -3.450", "O -3.229 -0.216 -2.903", "O -1.242 -2.092 -0.744", "O -0.066 1.743 -1.560", "H -0.470 -0.606 1.580", "H 0.521 -1.393 2.834", "H 0.014 0.306 3.042", "H 4.174 0.823 2.101", "H 3.581 -0.504 3.136", "H 2.989 1.158 3.399", "H 3.271 -0.654 -0.475", "H 2.616 -2.035 0.447", "H 1.559 -1.136 -0.673", "H -3.947 2.217 0.453", "H -3.425 0.239 1.738", "H -1.872 2.107 1.683", "H 0.615 1.740 -0.863", "H -0.110 -0.819 -3.458", "H -2.459 -0.753 -3.185", "H -2.971 0.091 -2.010", "H -1.114 -2.038 -1.714", "H -1.553 -1.194 -0.510", "H 0.252 1.110 -2.247", "H -1.336 1.060 -0.840"], "saddle 2": ["C -1.019 -1.510 -0.536", "Si -0.216 0.179 -0.672", "C 0.049 0.885 -2.389", "C 0.745 0.886 0.775", "O -1.719 1.146 -0.291", "Si -2.243 2.628 -0.796", "F -2.839 0.304 1.681", "F 1.159 -2.054 2.839", "F 1.583 -1.004 -1.063", "O -1.548 -1.608 3.274", "O 3.637 0.599 -1.429", "O 2.109 -2.675 0.729", "H -0.703 -2.015 0.391", "H -2.117 -1.440 -0.528", "H -0.716 -2.148 -1.379", "H 0.297 1.959 -2.337", "H -0.876 0.788 -2.981", "H 0.858 0.380 -2.931", "H 0.811 1.981 0.662", "H 0.189 0.693 1.706", "H 1.760 0.484 0.886", "H -2.769 2.567 -2.182", "H -1.145 3.627 -0.749", "H -3.330 3.053 0.118", "H -1.910 -0.935 2.667", "H 1.908 -1.993 0.000", "H -0.609 -1.710 3.022", "H 3.519 1.304 -0.775", "H 2.860 0.000 -1.286", "H -2.371 0.655 0.848", "H 1.572 -2.306 1.922", "H 3.075 -2.718 0.802"], "intermediate 1": ["C -0.527 1.719 1.173", "Si 0.121 -0.008 0.795", "C -0.320 -1.459 1.910", "C 1.035 -0.366 -0.811", "O 1.715 0.368 1.736", "Si 2.123 0.187 3.315", "F -1.539 -0.336 -0.210", "F -0.437 3.008 -2.511", "F 3.140 1.918 0.526", "O -1.980 1.153 -2.317", "O -1.853 -2.479 -1.733", "O -1.550 -0.963 -4.005", "H -0.528 1.886 2.263", "H 0.154 2.470 0.739", "H -1.540 1.909 0.791", "H 0.531 -2.156 1.986", "H -0.549 -1.112 2.933", "H -1.192 -2.019 1.546", "H 2.121 -0.465 -0.670", "H 0.856 0.441 -1.540", "H 0.659 -1.296 -1.263", "H 3.323 1.020 3.587", "H 1.030 0.624 4.223", "H 2.452 -1.225 3.642", "H -1.071 2.216 -2.424", "H 2.542 1.267 1.022", "H -1.829 0.653 -1.472", "H -1.814 0.475 -3.021", "H -1.713 -1.729 -1.102", "H -1.126 -3.094 -1.554", "H -0.629 -1.003 -4.305", "H -1.604 -1.603 -3.251"], "saddle 3": ["C -1.069 -1.407 -0.314", "Si 0.008 0.089 -0.675", "C 0.100 0.792 -2.413", "C 0.903 1.003 0.699", "O -1.665 1.229 -0.334", "Si -2.858 1.726 -1.358", "F -2.239 1.193 1.942", "F 0.519 -2.550 2.744", "F 1.497 -0.971 -0.938", "O -0.923 -0.331 3.721", "O 3.897 0.168 -1.550", "O 2.274 -2.474 1.071", "H -1.918 -1.439 -1.016", "H -0.518 -2.356 -0.394", "H -1.493 -1.336 0.700", "H -0.758 0.463 -3.023", "H 1.016 0.471 -2.931", "H 0.088 1.893 -2.391", "H 1.897 1.312 0.338", "H 0.371 1.894 1.057", "H 1.066 0.330 1.556", "H -4.028 2.145 -0.545", "H -3.274 0.631 -2.271", "H -2.412 2.877 -2.182", "H -1.372 0.187 3.014", "H 2.002 -1.909 0.303", "H -0.440 -1.044 3.263", "H 3.924 0.981 -1.023", "H 3.025 -0.227 -1.334", "H -1.947 1.213 0.808", "H 1.252 -2.497 2.045", "H 3.073 -2.058 1.431"]}, "run_times": ["search by a learned potential (OrbMol-v2) plus a model of solvation (32 atoms): 911 s on 32 vCPUs (AMD EPYC).", "convergence of saddles, with the descents to their ends, by B3LYP-D4 in C-PCM water, in PySCF, 5 runs (32 atoms): 819 to 4,165 s each on 8 vCPUs (AMD EPYC).", "relaxation of the lowest candidates by B3LYP-D4 in C-PCM water, in PySCF, 3 runs (32 atoms): 543 to 584 s each on 8 vCPUs (AMD EPYC).", "vibrations by B3LYP-D4 in C-PCM water, in PySCF, 6 runs (32 atoms): 552 to 848 s each on 32 vCPUs (AMD EPYC, Intel Xeon).", "search by a learned potential (OrbMol-v2) plus a model of solvation, 3 runs (14 to 18 atoms): 19 to 416 s each on 16 vCPUs (AMD EPYC, Intel Xeon).", "relaxation of the lowest candidates by B3LYP-D4 in C-PCM water, in PySCF, 5 runs (2 to 18 atoms): 12 to 288 s each on 4 vCPUs (AMD EPYC).", "vibrations by B3LYP-D4 in C-PCM water, in PySCF (18 atoms): 165 s on 16 vCPUs (AMD EPYC).", "vibrations by B3LYP-D4 in C-PCM water, in PySCF, 4 runs (2 to 14 atoms): 7 to 202 s each on 4 vCPUs (AMD EPYC).", "search by a learned potential (OrbMol-v2) plus a model of solvation, 2 runs (2 to 6 atoms): 11 to 18 s each on 4 vCPUs (AMD EPYC).", "def2-TZVPD single points in PySCF, in four functionals in SMD water, and in ωB97M-V also in C-PCM and a vacuum, 6 runs (32 atoms): 685 to 1,099 s each on 8 vCPUs (AMD EPYC, Intel Xeon).", "def2-TZVPD single points in PySCF, in four functionals in SMD water, and in ωB97M-V also in C-PCM and a vacuum, 5 runs (2 to 18 atoms): 11 to 234 s each on 4 vCPUs (AMD EPYC)."]}